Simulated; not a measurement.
{"material": "NbB on GaAs(001)", "family": "metallic compounds on III–V and II–VI semiconductors", "design": {"semiconductor": "GaAs", "face": "(001)", "contact": "NbB"}, "name": "NbB on GaAs(001)", "semiconductor": "GaAs", "semiconductor_face": "(001)", "contact": "NbB", "contact_structure": "relaxed from COD 1511254", "contact_space_group": "Cmcm", "spin": "none, so any magnetic order is left out", "terminating_element": null, "segregated_element": null, "method": "Periodic cells of alternating semiconductor and contact, each with two interfaces and its own orientation of the contact, which takes the strain. The learned potential PET-MAD chose each cell's endings and arrangement. Our DFT code then relaxed all but the semiconductor's middle in r²SCAN (PAW, 480 eV). A barrier joins r²SCAN's Fermi level to the bulk's HSE06 band edges through the electrostatic potential in that middle, with spin–orbit coupling in the valence edge. It and the interface energy are means of the cell's two interfaces. The interface energy is against the bulk semiconductor and the strained contact, whose strain energy is the learned potential's, at the chemical potentials given, which are in the middle of any range that is left free, and against the pure element for any added atoms. That with no reservoir has each cell at the potentials that favour it least, of those that the two crystals allow. A relaxation has settled once its forces are under 0.12 eV/Å and the next step promises under 0.03 eV, or once they are under 0.35 eV/Å and two steps have gained under 0.03 eV.", "check_against_measurements": {"summary": "This method failed its comparison with measurements on such contacts. Against 47 published barriers of cleanly laid contacts on III–V crystals, nearly all pure metals and two on an antimony-covered face, it was 0.30 eV off (root mean square), and 0.19 eV too low on average. The difference between two contacts on one crystal was 0.22 eV off, which is worse than the 0.17 eV of predicting none, though the difference between two semiconductors under one metal did beat that. These compounds, the ordered alloys and interface energies are unchecked. So these values are this method's, and aren't known to be a real contact's.", "properties": {}}, "notes": ["with one cell, the barrier is that of the arrangement found, and another search could give a different one", "arsenic's chemical potential is against its layers as r²SCAN relaxed them, which lie much further apart than in grey arsenic", "every interface is clean and at 0 K; the search lets the outer 3 to 4 Å of each crystal mix, which for a reactive metal can take up most or all of the contact, as that may be only 11 Å thick", "the search is short and can miss the lowest arrangement, and the barriers have no image lowering or band bending", "the k-mesh is shifted to leave out the zone's centre, so states at a band's very edge aren't sampled; a negative barrier means that the Fermi level lies in the band, and its size is rough", "VASP supplied the band edges' small steps from the k-mesh to the true extrema, and the spin–orbit shift"], "caution": "Some of these results are doubtful; see the notes after them.", "electron_barrier_eV": 0.7, "hole_barrier_eV": 0.53, "hse06_band_gap_eV": 1.23, "interface_energy_J_per_m2": 1.55, "interface_energy_with_no_reservoir_J_per_m2": 1.95, "values_are": "means over the cells", "cells_without_a_result": 0, "barrier_standard_error_eV": 0.14, "barrier_standard_error_is": "from the 0.14 eV by which such a contact's cells usually scatter", "chemical_potentials_against_the_elements_eV": {"Ga": -0.45, "As": -0.45, "Nb": -0.85, "B": -0.85}, "cells": [{"contact_face": "(010)", "contact_strains_percent": [0.1, -3.9], "area_angstrom2": 80.4, "formula": "As47B48Ga40Nb49", "electron_barrier_eV": 0.7, "hole_barrier_eV": 0.53, "interface_energy_J_per_m2": 1.55, "rough_electron_barriers_at_the_semiconductors_upper_and_lower_faces_from_the_field_in_its_middle_eV": [0.81, 0.58], "k_mesh": [4, 4, 1], "largest_force_eV_per_angstrom": 0.101, "relaxation_settled": true, "thickest_mixed_layer_angstrom": 0.3, "contact_atoms": 97, "contact_atoms_over_3.6_angstrom_from_the_semiconductors": 64, "structure_from_the_learned_potential": {"lattice_angstrom": [[4.01, 8.019, 0.0], [-8.019, 4.01, 0.0], [-0.509, -3.471, 38.053]], "species": ["Nb", "Nb", "Nb", "Nb", "Nb", "Nb", "Nb", "Nb", "B", "B", "B", "B", "B", "B", "B", "B", "B", "B", "B", "B", "B", "B", "B", "B", "Nb", "Nb", "Nb", "Nb", "Nb", "Nb", "Nb", "Nb", "As", "As", "As", "As", "Nb", "As", "As", "Ga", "Ga", "Ga", "Ga", "Ga", "As", "As", "As", "As", "As", "Ga", "Ga", "Ga", "Ga", "Ga", "As", "As", "As", "As", "As", "Ga", "Ga", "Ga", "Ga", "Ga", "As", "As", "As", "As", "As", "Ga", "Ga", "Ga", "Ga", "Ga", "As", "As", "As", "As", "As", "Ga", "Ga", "Ga", "Ga", "Ga", "As", "As", "As", "As", "As", "Ga", "Ga", "Ga", "Ga", "Ga", "As", "As", "As", "As", "As", "Ga", "Ga", "Ga", "Ga", "Ga", "As", "As", "As", "As", "As", "Ga", "Ga", "Ga", "Ga", "Ga", "As", "As", "As", "As", "As", "As", "Nb", "Nb", "Nb", "Nb", "Nb", "Nb", "Nb", "Nb", "B", "B", "B", "B", "B", "B", "B", "B", "B", "B", "B", "B", "B", "B", "B", "B", "Nb", "Nb", "Nb", "Nb", "Nb", "Nb", "Nb", "Nb", "Nb", "Nb", "Nb", "Nb", "Nb", "Nb", "Nb", "Nb", "B", "B", "B", "B", "B", "B", "B", "B", "B", "B", "B", "B", "B", "B", "B", "B", "Nb", "Nb", "Nb", "Nb", "Nb", "Nb", "Nb", "Nb"], "cartesian_positions_angstrom": [[-5.53, 4.503, -15.995], [1.507, 3.503, -15.993], [-3.51, 8.516, -15.99], [3.498, 7.508, -15.989], [-0.512, 9.513, -15.986], [0.5, 6.512, -15.984], [-2.508, 5.506, -15.971], [-1.514, 2.5, -15.97], [-4.518, 6.532, -15.201], [0.495, 1.475, -15.197], [-2.515, 10.528, -15.191], [2.502, 5.497, -15.19], [-0.508, 4.511, -15.185], [-3.515, 3.494, -15.186], [-1.508, 7.53, -15.18], [1.496, 8.496, -15.178], [-4.017, 10.018, -14.311], [-5.029, 3.011, -14.3], [1.007, 4.994, -14.298], [-0.006, 8.014, -14.269], [-6.023, 6.008, -14.256], [-2.995, 7.035, -14.251], [-1.028, 0.973, -14.247], [-2.011, 4.004, -14.162], [-4.032, 5.027, -13.423], [0.011, 2.978, -13.418], [-0.999, 6.008, -13.383], [-3.022, 2.0, -13.379], [-2.015, 9.074, -13.36], [2.005, 6.947, -13.358], [-7.075, 3.995, -13.312], [-4.962, 8.017, -13.311], [-0.001, 8.015, -11.912], [0.856, 4.89, -11.805], [-4.878, 3.122, -11.804], [-4.007, 10.021, -11.617], [-2.027, 4.021, -11.534], [-4.094, 6.389, -11.209], [0.1, 1.61, -11.211], [-1.831, 6.366, -10.23], [-2.157, 1.67, -10.214], [2.158, 5.85, -9.867], [-2.158, 10.179, -9.86], [-6.008, 6.005, -9.768], [-2.005, 4.0, -8.724], [1.948, 7.922, -8.55], [-1.948, 8.109, -8.547], [-5.989, 7.972, -8.382], [-6.039, 4.046, -8.374], [-0.091, 4.028, -7.163], [-3.919, 3.986, -7.16], [0.001, 8.017, -7.069], [3.95, 8.04, -7.054], [-3.954, 7.995, -7.056], [-3.985, 2.012, -5.683], [-3.979, 5.973, -5.684], [-4.01, 10.021, -5.668], [-0.03, 2.041, -5.684], [-0.024, 6.001, -5.685], [2.005, 6.015, -4.253], [-2.005, 2.005, -4.253], [-2.005, 6.015, -4.253], [-2.005, 10.024, -4.253], [-6.015, 6.015, -4.253], [2.005, 8.019, -2.835], [-2.005, 4.01, -2.835], [-2.005, 8.019, -2.835], [-6.015, 4.01, -2.835], [2.005, 4.01, -2.835], [-4.01, 8.019, -1.418], [4.01, 8.019, -1.418], [0.0, 4.01, -1.418], [0.0, 8.019, -1.418], [-4.01, 4.01, -1.418], [-4.01, 10.024, 0.0], [0.0, 2.005, 0.0], [0.0, 6.015, 0.0], [-4.01, 2.005, 0.0], [-4.01, 6.015, 0.0], [-2.005, 6.015, 1.418], [-2.005, 10.024, 1.418], [-6.015, 6.015, 1.418], [2.005, 6.015, 1.418], [-2.005, 2.005, 1.418], [-2.005, 8.019, 2.835], [-6.015, 4.01, 2.835], [2.005, 4.01, 2.835], [2.005, 8.019, 2.835], [-2.005, 4.01, 2.835], [0.0, 4.01, 4.253], [0.0, 8.019, 4.253], [-4.01, 4.01, 4.253], [-4.01, 8.019, 4.253], [0.0, 0.0, 4.253], [-0.037, 5.98, 5.675], [-3.978, 2.039, 5.675], [-4.03, 5.986, 5.68], [-4.008, 10.025, 5.665], [0.019, 2.03, 5.684], [1.983, 5.905, 7.056], [-1.983, 10.146, 7.063], [-1.971, 2.137, 7.118], [-2.046, 5.884, 7.119], [-6.013, 6.013, 7.142], [-2.029, 8.029, 8.275], [2.022, 8.012, 8.28], [1.91, 3.959, 8.622], [-5.915, 4.067, 8.641], [-2.011, 4.007, 8.766], [-0.007, 8.011, 9.555], [-3.949, 8.164, 9.747], [3.943, 7.908, 9.752], [-0.01, 3.951, 10.373], [-3.987, 4.056, 10.411], [-0.518, 9.745, 11.093], [0.486, 6.275, 11.103], [-4.021, 10.043, 11.476], [-1.123, 1.137, 11.694], [-2.91, 6.934, 11.701], [-6.034, 6.055, 11.77], [2.006, 6.988, 13.134], [-2.035, 9.098, 13.135], [-7.086, 4.026, 13.168], [-4.0, 5.039, 13.165], [-0.039, 3.038, 13.168], [-4.973, 8.061, 13.176], [-3.059, 2.044, 13.182], [-0.983, 6.034, 13.196], [-2.021, 4.037, 14.026], [-6.03, 6.043, 14.033], [-0.016, 8.046, 14.044], [-5.046, 3.056, 14.046], [1.003, 5.019, 14.054], [-1.033, 1.02, 14.08], [-3.011, 7.056, 14.085], [-4.026, 10.055, 14.128], [0.475, 1.531, 14.962], [-4.519, 6.545, 14.967], [1.482, 8.54, 14.973], [-1.516, 7.557, 14.979], [-2.528, 10.561, 14.997], [-3.529, 3.544, 15.0], [2.495, 5.536, 15.003], [-0.514, 4.532, 15.005], [-5.536, 4.548, 15.766], [1.496, 3.528, 15.769], [-0.52, 9.558, 15.777], [0.492, 6.54, 15.779], [-1.522, 2.534, 15.785], [-2.52, 5.542, 15.786], [3.489, 7.552, 15.798], [-3.518, 8.546, 15.8], [-0.514, 4.538, 17.636], [0.484, 1.535, 17.636], [-4.524, 6.544, 17.635], [-3.525, 3.539, 17.634], [1.485, 8.552, 17.641], [2.491, 5.542, 17.643], [-2.522, 10.558, 17.642], [-1.514, 7.547, 17.64], [-1.518, 2.535, 18.422], [3.493, 7.55, 18.424], [-5.528, 4.541, 18.418], [-0.515, 9.554, 18.422], [0.486, 6.545, 18.424], [1.49, 3.538, 18.419], [-3.523, 8.551, 18.422], [-2.52, 5.542, 18.418], [-0.015, 3.038, 19.429], [-7.033, 4.041, 19.43], [-4.024, 5.042, 19.426], [-3.023, 2.036, 19.43], [1.989, 7.048, 19.432], [-5.027, 8.049, 19.429], [-2.019, 9.053, 19.429], [-1.016, 6.044, 19.429], [-1.016, 1.033, 20.215], [-4.026, 10.057, 20.213], [-5.023, 3.037, 20.212], [-0.014, 8.051, 20.215], [0.989, 5.043, 20.212], [-6.028, 6.046, 20.206], [-3.021, 7.045, 20.206], [-2.019, 4.039, 20.21]]}, "structure_relaxed_in_r2scan": {"lattice_angstrom": [[4.01, 8.019, 0.0], [-8.019, 4.01, 0.0], [-0.51, -3.473, 38.067]], "species": ["Nb", "Nb", "Nb", "Nb", "Nb", "Nb", "Nb", "Nb", "B", "B", "B", "B", "B", "B", "B", "B", "B", "B", "B", "B", "B", "B", "B", "B", "Nb", "Nb", "Nb", "Nb", "Nb", "Nb", "Nb", "Nb", "As", "As", "As", "As", "Nb", "As", "As", "Ga", "Ga", "Ga", "Ga", "Ga", "As", "As", "As", "As", "As", "Ga", "Ga", "Ga", "Ga", "Ga", "As", "As", "As", "As", "As", "Ga", "Ga", "Ga", "Ga", "Ga", "As", "As", "As", "As", "As", "Ga", "Ga", "Ga", "Ga", "Ga", "As", "As", "As", "As", "As", "Ga", "Ga", "Ga", "Ga", "Ga", "As", "As", "As", "As", "As", "Ga", "Ga", "Ga", "Ga", "Ga", "As", "As", "As", "As", "As", "Ga", "Ga", "Ga", "Ga", "Ga", "As", "As", "As", "As", "As", "Ga", "Ga", "Ga", "Ga", "Ga", "As", "As", "As", "As", "As", "As", "Nb", "Nb", "Nb", "Nb", "Nb", "Nb", "Nb", "Nb", "B", "B", "B", "B", "B", "B", "B", "B", "B", "B", "B", "B", "B", "B", "B", "B", "Nb", "Nb", "Nb", "Nb", "Nb", "Nb", "Nb", "Nb", "Nb", "Nb", "Nb", "Nb", "Nb", "Nb", "Nb", "Nb", "B", "B", "B", "B", "B", "B", "B", "B", "B", "B", "B", "B", "B", "B", "B", "B", "Nb", "Nb", "Nb", "Nb", "Nb", "Nb", "Nb", "Nb"], "cartesian_positions_angstrom": [[-5.523, 4.506, -15.998], [1.5, 3.505, -15.99], [-3.507, 8.522, -15.996], [3.495, 7.505, -15.995], [-0.504, 9.513, -16.009], [0.493, 6.514, -16.004], [-2.51, 5.509, -15.982], [-1.516, 2.499, -15.983], [-4.516, 6.536, -15.192], [0.492, 1.475, -15.186], [-2.507, 10.518, -15.188], [2.497, 5.509, -15.183], [-0.514, 4.521, -15.186], [-3.51, 3.485, -15.193], [-1.511, 7.526, -15.18], [1.499, 8.502, -15.18], [-4.014, 10.018, -14.299], [-5.016, 3.003, -14.304], [0.996, 5.004, -14.295], [-0.006, 8.014, -14.304], [-6.022, 6.01, -14.257], [-2.994, 7.027, -14.245], [-1.027, 0.981, -14.238], [-2.014, 4.003, -14.196], [-4.012, 5.013, -13.445], [-0.013, 2.994, -13.434], [-1.001, 6.017, -13.365], [-3.024, 1.989, -13.363], [-1.989, 9.054, -13.356], [1.98, 6.977, -13.354], [-7.076, 4.002, -13.317], [-4.953, 8.012, -13.318], [-0.01, 8.006, -11.804], [0.914, 4.866, -11.83], [-4.929, 3.142, -11.819], [-4.011, 10.02, -11.656], [-2.062, 4.027, -11.576], [-4.086, 6.397, -11.221], [0.121, 1.592, -11.219], [-1.835, 6.339, -10.201], [-2.13, 1.685, -10.215], [2.15, 5.905, -9.874], [-2.159, 10.128, -9.866], [-5.997, 6.003, -9.782], [-2.004, 4.005, -8.733], [1.952, 7.955, -8.519], [-1.953, 8.083, -8.508], [-5.98, 7.988, -8.389], [-6.043, 4.03, -8.377], [-0.071, 4.021, -7.162], [-3.931, 3.992, -7.156], [0.003, 8.018, -7.048], [3.959, 8.04, -7.045], [-3.964, 7.995, -7.042], [-3.99, 2.019, -5.673], [-3.986, 5.973, -5.674], [-4.011, 10.023, -5.66], [-0.025, 2.043, -5.676], [-0.018, 5.995, -5.677], [2.005, 6.015, -4.253], [-2.005, 2.005, -4.253], [-2.005, 6.015, -4.253], [-2.005, 10.024, -4.253], [-6.015, 6.015, -4.253], [2.005, 8.019, -2.835], [-2.005, 4.01, -2.835], [-2.005, 8.019, -2.835], [-6.015, 4.01, -2.835], [2.005, 4.01, -2.835], [-4.01, 8.019, -1.418], [4.01, 8.019, -1.418], [0.0, 4.01, -1.418], [0.0, 8.019, -1.418], [-4.01, 4.01, -1.418], [-4.01, 10.024, 0.0], [0.0, 2.005, 0.0], [0.0, 6.015, 0.0], [-4.01, 2.005, 0.0], [-4.01, 6.015, 0.0], [-2.005, 6.015, 1.418], [-2.005, 10.024, 1.418], [-6.015, 6.015, 1.418], [2.005, 6.015, 1.418], [-2.005, 2.005, 1.418], [-2.005, 8.019, 2.835], [-6.015, 4.01, 2.835], [2.005, 4.01, 2.835], [2.005, 8.019, 2.835], [-2.005, 4.01, 2.835], [0.0, 4.01, 4.253], [0.0, 8.019, 4.253], [-4.01, 4.01, 4.253], [-4.01, 8.019, 4.253], [0.0, 0.0, 4.253], [-0.038, 5.988, 5.667], [-3.974, 2.033, 5.666], [-4.03, 5.994, 5.666], [-4.008, 10.026, 5.66], [0.019, 2.025, 5.669], [1.982, 5.915, 7.048], [-1.98, 10.136, 7.053], [-1.968, 2.13, 7.104], [-2.047, 5.89, 7.102], [-6.013, 6.012, 7.117], [-2.026, 8.03, 8.27], [2.023, 8.013, 8.281], [1.916, 3.961, 8.596], [-5.914, 4.064, 8.613], [-2.014, 4.01, 8.728], [-0.005, 8.012, 9.58], [-3.956, 8.144, 9.747], [3.959, 7.927, 9.754], [-0.018, 3.931, 10.319], [-3.983, 4.089, 10.376], [-0.525, 9.791, 11.071], [0.494, 6.232, 11.085], [-4.021, 10.044, 11.483], [-1.15, 1.151, 11.674], [-2.879, 6.923, 11.676], [-6.028, 6.037, 11.742], [2.014, 6.996, 13.147], [-2.041, 9.092, 13.148], [-7.094, 4.03, 13.162], [-3.992, 5.035, 13.166], [-0.044, 3.042, 13.166], [-4.966, 8.052, 13.171], [-3.053, 2.041, 13.203], [-0.992, 6.036, 13.215], [-2.018, 4.039, 14.022], [-6.029, 6.041, 14.034], [-0.015, 8.047, 14.049], [-5.048, 3.066, 14.037], [1.009, 5.008, 14.041], [-1.036, 1.022, 14.088], [-3.005, 7.053, 14.096], [-4.026, 10.051, 14.134], [0.478, 1.538, 14.96], [-4.518, 6.535, 14.968], [1.483, 8.542, 14.982], [-1.513, 7.553, 14.986], [-2.528, 10.559, 14.993], [-3.534, 3.547, 14.993], [2.497, 5.535, 14.998], [-0.504, 4.526, 14.995], [-5.54, 4.544, 15.783], [1.502, 3.528, 15.784], [-0.526, 9.558, 15.785], [0.495, 6.538, 15.788], [-1.52, 2.54, 15.797], [-2.518, 5.531, 15.799], [3.497, 7.552, 15.806], [-3.526, 8.542, 15.81], [-0.514, 4.536, 17.642], [0.484, 1.531, 17.652], [-4.525, 6.545, 17.652], [-3.526, 3.539, 17.645], [1.485, 8.547, 17.65], [2.493, 5.538, 17.655], [-2.523, 10.56, 17.655], [-1.516, 7.551, 17.648], [-1.524, 2.533, 18.424], [3.491, 7.546, 18.431], [-5.53, 4.539, 18.428], [-0.517, 9.556, 18.427], [0.488, 6.543, 18.426], [1.488, 3.534, 18.426], [-3.522, 8.552, 18.43], [-2.517, 5.543, 18.423], [-0.017, 3.036, 19.436], [-7.033, 4.039, 19.444], [-4.023, 5.039, 19.442], [-3.025, 2.033, 19.442], [1.991, 7.047, 19.44], [-5.026, 8.047, 19.444], [-2.018, 9.054, 19.439], [-1.014, 6.042, 19.436], [-1.02, 1.032, 20.219], [-4.027, 10.052, 20.228], [-5.026, 3.038, 20.226], [-0.014, 8.047, 20.22], [0.989, 5.038, 20.214], [-6.029, 6.044, 20.218], [-3.021, 7.044, 20.216], [-2.019, 4.04, 20.208]]}}], "notes_on_the_results": {"notes": ["in cell 1 the two interfaces together are rich in the semiconductor's anions, as the search could choose among a face's endings and add atoms; a real contact with fewer to draw on could have another barrier", "the search could add or remove atoms at the chemical potentials given, as if from a reservoir, and the interface energy includes what that gained; had the two crystals been their only source, with pure elements left over, the same cells would give 1.95 J/m², or less if those elements reacted in turn", "the calculated gap is 0.2 to 0.4 eV narrower than the measured one"]}, "run_times": ["structure search with the learned potential PET-MAD, 3 runs (180 to 191 atoms): 954 to 1,153 s each on 16 vCPUs (AMD EPYC).", "r²SCAN relaxation in our DFT code (184 atoms): 252 s on 16 vCPUs (AMD EPYC).", "r²SCAN single point in our DFT code (184 atoms): 372 s on 60 vCPUs (AMD EPYC)."]}